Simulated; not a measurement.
{"formula": "Cu6TaNbSe8", "space_group": "F-43m", "property": "elastic stiffness", "method": {"name": "r²SCAN, from the stresses under strains of about 1% with the atoms relaxed, at 0 K", "program": "dft", "known_error": "In our tests of r²SCAN on semiconductors and insulators without moments, the bulk modulus was typically 6% from the measured one (167 crystals), and the shear modulus 4%, mostly too high (57)."}, "notes": ["The constants are the independent ones, in Voigt's notation.", "The first three moduli are a polycrystal's, as Hill's means of Reuss's and Voigt's bounds, and they give the sound speeds and the Debye temperature. The hydrostatic bulk modulus is a single crystal's, in the limit of zero pressure. The minimum conductivity is Cahill's estimate of what vibrations alone would carry in the same solid fully disordered, at high temperature, and isn't the crystal's.", "An elastically stable crystal can still have unstable vibrations.", "The values leave out spin–orbit coupling.", "The remaining notes are on the crystal's structure and ground state.", "r²SCAN puts Cu's and Ag's filled d levels too high, so such a compound's gap is typically 0.6 to 1.1 eV too narrow, and can close."], "structure": {"cell": {"a": 11.33}, "sites": [["Cu", "24f", 0.2503, 0, 0], ["Ta", "4a", 0, 0, 0], ["Nb", "4b", 0.5, 0.5, 0.5], ["Se", "16e", 0.1245, 0.1245, 0.1245], ["Se", "16e", 0.6247, 0.6247, 0.6247]], "relaxed_in": "r²SCAN", "starting_structure": "a calculated one from the Materials Project"}, "values": {"bulk_modulus_GPa": 38.0, "shear_modulus_GPa": 24.6, "young_modulus_GPa": 60.8, "poisson_ratio": 0.23, "elastically_stable": true, "elastic_constants_GPa": {"C11": 81.3, "C12": 16.4, "C44": 20.5}, "density_g_per_cm3": 5.88, "hydrostatic_bulk_modulus_GPa": 38.0, "bulk_modulus_bounds_GPa": [38.0, 38.0], "shear_modulus_bounds_GPa": [24.0, 25.3], "universal_anisotropy_index": 0.27, "bulk_over_shear_modulus": 1.54, "young_moduli_along_x_y_z_GPa": [75.8, 75.8, 75.8], "linear_compressibilities_along_x_y_z_per_TPa": [8.76, 8.76, 8.76], "longitudinal_sound_speed_km_per_s": 3.47, "transverse_sound_speed_km_per_s": 2.05, "mean_sound_speed_km_per_s": 2.27, "debye_temperature_K": 238, "minimum_lattice_thermal_conductivity_W_per_m_K": 0.52}, "ground_state": {"method": "r²SCAN", "program": "dft", "energy_above_hull_meV_per_atom": 0, "magnetic_order": "none"}, "run_times": {"this_property": ["r²SCAN relaxation in a fixed cell for the elastic constants, 2 runs (16 atoms, 4×4×4 k-mesh, 5 steps): 26 to 32 s each on 16 vCPUs (AMD EPYC).", "r²SCAN relaxation in a fixed cell for the elastic constants (16 atoms, 4×4×4 k-mesh, 2 steps): 32 s on 4 vCPUs (AMD EPYC).", "Together these used 18 vCPU-minutes."]}}